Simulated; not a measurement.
{"formula": "Zr5Ga3", "space_group": "P6_3/mcm", "property": "surface energy and work function", "of": {"face": "(1 0 -1 1)", "termination": "half a plane of Zr, with Ga at 0.66 Å, Zr at 0.77 Å, ZrGa at 1.14 Å, Zr at 1.52 Å, Ga at 1.62 Å and 2 Zr at 2.26 Å beneath it as cut"}, "method": {"name": "r²SCAN on a slab", "program": "dft", "known_error": "In our r²SCAN tests on four faces of Fe and Ni, work functions were 0.25 to 1.0 eV too low, and Fe's mean surface energy matched measurement; other magnets' are untested."}, "notes": ["The slab was started in the crystal's magnetic order, and no other was tried at the face.", "The surface stress is rough: in our test on one face of a metal, it went from 0.8 to 1.9 N/m with the mesh and the thickness.", "The cut leaves half of one plane on each side, and a face that ends in a whole plane can have very different values.", "The cut breaks 24.5 Zr–Zr (2.88 to 3.49 Å) and 21.8 Zr–Ga (2.77 to 3.13 Å) bonds per nm², for the two new faces together.", "The slab is bare and stoichiometric. A learned potential (PET-OMat) chose its cut and starting positions, from which r²SCAN relaxed it. A reconstruction may have been missed, and no other thickness was tried."], "caution": "The crystal's structure or ground state is in some doubt; see the notes after the results.", "structure": {"cell": {"a": 8.091, "c": 5.768}, "sites": [["Zr", "4d", "1/3", "2/3", 0], ["Zr", "6g", 0.2429, 0, 0.25], ["Ga", "6g", 0.6079, 0, 0.25]], "relaxed_in": "r²SCAN", "starting_structure": "a calculated one from the Materials Project", "slab": {"atoms": 48, "thickness_A": 13.4, "surface_cell": {"a": 8.09, "b": 9.94, "gamma": 66.0}}}, "values": {"surface_energy_J_per_m2": 1.85, "work_function_eV": 3.52, "tensile_surface_stress_averaged_over_directions_N_per_m": 1.3, "outer_atoms_move_out_from_slab_middle_A": {"Zr": -0.45}}, "ground_state": {"method": "r²SCAN", "program": "dft", "energy_above_hull_meV_per_atom": 4, "magnetic_order": "ferromagnetic"}, "notes_on_the_results": {"notes": ["Another cut of this face gives 1.88 J/m², as the mean of its two sides.", "The remaining notes are on the crystal's structure and ground state.", "Learned potentials relaxed some other structures of this formula and put them higher, and DFT didn't calculate them, so one may still be lower.", "DFT often gives a metal weak moments that the real one lacks, so this one's may not be real."]}, "run_times": {"this_property": ["The learned potential PET-OMat, first guess at the structure, which DFT may not use (16 atoms): 9 s on 4 vCPUs (AMD EPYC).", "The learned potential PET-OMat, screening and relaxations of candidate slabs, 4 runs (at most 96 atoms): from 54 s (1 face) to 6.1 min (12 faces) on 16 vCPUs (AMD EPYC), summing to 9.8 min.", "r²SCAN relaxation in a fixed cell, 5 runs (spin-polarised, cell with vacuum): from 63 s (32 atoms, 25 k-points, 5 steps) to 7.7 min (48 atoms, 20 k-points, 6 steps) on 16 vCPUs (AMD EPYC), summing to 18 min.", "r²SCAN single point, 9 runs (spin-polarised): from 24 s (16 atoms, 588 k-points) to 14 min (48 atoms, 42 k-points, cell with vacuum) on 16 vCPUs (AMD EPYC), summing to 33 min.", "Together these used 16 vCPU-hours.", "These runs were for 5 cuts of its faces together."]}}